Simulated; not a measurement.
{"formula": "Sr2ZnO3", "space_group": "C2/c", "property": "large polarons", "method": {"name": "r²SCAN, by Fröhlich's model and Feynman's solution of it, from the band masses, the Born charges and the vibrations at Γ", "program": "dft", "known_error": "In our tests on six simple semiconductors and halides, the electrons' coupling lay within 20% of the value that follows from measurements in five (listed by Devreese, arXiv:cond-mat/0004497) and was half of it in CuCl (whose measured phonon we took from memory), and holes, edges of d or f bands and compounds of Pb, Bi or Po weren't tested."}, "notes": ["Masses are in electron masses, at the polar phonons' energy from each band edge, and α is the Fröhlich coupling. The model leaves out short-range forces, which can trap a carrier whatever its α.", "The remaining notes are on the crystal's structure and ground state.", "The gap in r²SCAN is typically 20 to 30% too narrow, by our tests."], "values": {"electron_frohlich_coupling": 2.03, "electron_polaron_binding_meV": 111, "electron_polaron_mass_m_e": 0.57, "hole_frohlich_coupling": 5.55, "hole_polaron_binding_meV": null, "hole_polaron_mass_m_e": null, "mean_longitudinal_polar_phonon_meV": 53}, "structure": {"cell": {"a": 5.593, "b": 10.889, "c": 11.909, "beta": 93.98}, "sites": [["Sr", "8f", 0.2325, 0.1045, 0.4255], ["Sr", "8f", 0.231, 0.2086, 0.8482], ["Zn", "8f", 0.2214, 0.4952, 0.3384], ["O", "4e", 0, 0.6065, 0.25], ["O", "4e", 0, 0.9872, 0.25], ["O", "8f", 0.1754, 0.3208, 0.3695], ["O", "8f", 0.2224, 0.0998, 0.0282]], "relaxed_in": "r²SCAN", "starting_structure": "a calculated one from the Alexandria database"}, "ground_state": {"method": "r²SCAN", "program": "dft", "energy_above_hull_meV_per_atom": 10, "magnetic_order": "none"}, "notes_on_the_results": {"notes": ["ε∞ is 3.69 and ε₀ is 15.0, and 1/ε∞ − 1/ε₀, as a mean over directions, is 0.203. The longitudinal polar modes that screen most lie between 35 and 72 meV.", "Electrons, at Γ: the conductivity mass is 0.38, and α uses ⟨√m⟩² = 0.38. Summed over the polar modes, α is 2.03, and with a mean phonon of 53 meV the length √(ħ/2mω) is 13.7 Å. The polaron is bound by 111 meV, and its mass is 0.57.", "Holes, at Γ: the conductivity mass is 2.7, and α uses ⟨√m⟩² = 3.0. Summed over the polar modes, α is 5.55, and with a mean phonon of 54 meV the length √(ħ/2mω) is 4.9 Å. The polaron is bound by 331 meV, and its mass is 25. With the band's anisotropy, the coupling adds to the polaron's mass, to first order, as α = 7.97 would in a round band. By direction and band, the masses run from about 0.73 to 8.9 or more, so one mass stands for them only roughly. The polaron's binding and mass count as no value, since so strongly coupled a carrier may well trap itself and hop, which a large polaron's model doesn't describe.", "Each band within 0.12 eV of an edge is calculated out to 0.4 Å⁻¹ from it, and interpolated smoothly between the calculated directions. The conductivity mass is from the carriers' mean squared speed in those bands, by Boltzmann's weights. Their kT is set to two fifths of the phonons' energy, so that a parabolic band's current would be carried at that energy.", "For the coupling and the range of masses, a band is taken as a parabola in each direction, which understates α and the polaron's mass where it flattens further out. Where it doesn't reach the phonons' energy, the parabola is fitted where it comes nearest to that, and is rough. In the coupling, a split-off band counts by its Boltzmann factor at 300 K, or is left out if it's over 0.04 eV away and flat in some direction. A polaron's mass is the conductivity mass times the factor that Feynman's whole solution gives for the ellipsoid that best fits its band."]}, "run_times": {"this_property": ["r²SCAN DFPT Γ-point phonons, permittivity and Born charges with their ground state (24 atoms, 30 k-points, further k-points of its own for the field's response): 74 s on 16 vCPUs (AMD EPYC).", "r²SCAN single point with band energies (24 atoms, 30 k-points, bands at 105 k-points): 22 s on 16 vCPUs (AMD EPYC).", "r²SCAN single point with band energies (24 atoms, 30 k-points, bands at 8 k-points): 22 s on 4 vCPUs (AMD EPYC).", "Together these used 27 vCPU-minutes."]}}